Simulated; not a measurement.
{"formula": "Y3CuGeSe7", "space_group": "P6_3", "property": "effective masses", "method": {"name": "r²SCAN without spin–orbit coupling or phonons, as the bare bands' conductivity masses, averaged over each edge's carriers at 300 K", "program": "The DFT code and BoltzTraP2 26.3.1", "known_error": "In our tests against HSE06 with spin–orbit coupling, r²SCAN's mean masses were 8% off for the electrons of 12 semiconductors and 13% off for the holes of nine, which were mostly too light."}, "notes": ["A carrier's mass is the harmonic mean over directions.", "The distance to the next band is the least at one k-point, among the states within 0.1 eV of the edge.", "Coordinates of k are in the reciprocal axes of the conventional cell.", "The remaining notes are on the crystal's structure and ground state.", "r²SCAN puts Cu's and Ag's filled d levels too high, so such a compound's gap is typically 0.6 to 1.1 eV too narrow, and can close."], "values": {"electron_mass_mₑ": 0.52, "electron_masses_by_direction_mₑ": {"in the ab plane": 0.71, "along c": 0.34}, "electron_density_of_states_mass_mₑ": 0.83, "effective_density_of_conduction_states_at_300_K_per_cm3": 1.9e+19, "conduction_bottom_at": "near k = (0, 0, 0.34)", "distance_to_the_next_conduction_band_eV": 0.45, "hole_mass_mₑ": 0.98, "hole_masses_by_direction_mₑ": {"in the ab plane": 0.72, "along c": 3.3}, "hole_density_of_states_mass_mₑ": 1.7, "effective_density_of_valence_states_at_300_K_per_cm3": 5.6e+19, "valence_top_at": "near k = (0, 0, 0.34)", "distance_to_the_next_valence_band_eV": 0.0}, "structure": {"cell": {"a": 10.267, "c": 6.18}, "sites": [["Y", "6c", 0.1406, 0.3573, 0], ["Cu", "2a", 0, 0, 0.4282], ["Ge", "2b", "1/3", "2/3", 0.5832], ["Se", "2b", "1/3", "2/3", 0.2038], ["Se", "6c", 0.0938, 0.5724, 0.7456], ["Se", "6c", 0.1064, 0.2615, 0.4491]], "relaxed_in": "r²SCAN", "starting_structure": "a calculated one from the Materials Project"}, "ground_state": {"method": "r²SCAN", "program": "dft", "energy_above_hull_meV_per_atom": 9, "magnetic_order": "none"}, "run_times": {"this_property": ["r²SCAN single point with band energies, 6 runs (24 atoms, 36 k-points): from 22 s (bands at 16 k-points) to 2.7 min (bands at 320 k-points) on 16 vCPUs (AMD EPYC), summing to 8.1 min.", "r²SCAN single point with band energies (24 atoms, 36 k-points, bands at 1 k-point): 33 s on 4 vCPUs (AMD EPYC).", "BoltzTraP2, band interpolation and Boltzmann transport (24 atoms, 6 bands, 359 irreducible k-points): 11 s on 4 vCPUs (AMD EPYC).", "Together these used 2.2 vCPU-hours."]}}